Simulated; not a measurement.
{"formula": "TaNb2In", "space_group": "P4/mmm", "property": "plasma frequency and Fermi velocity", "method": {"name": "r²SCAN", "program": "The DFT code and BoltzTraP2 26.3.1", "known_error": "In our tests on 28 metals, its plasma frequencies missed the measured ones by 13% in the median and were mostly too high, most of all in the magnets Fe and FeSn, at 1.7 and 2.6 times the measured."}, "notes": ["BoltzTraP2 interpolated the bands from 252 irreducible k-points. The sums over the Fermi surface are at 300 K, without spin–orbit coupling. The plasma frequency is Drude's, unscreened. All electrons are taken to have one mean free path λ, which isn't calculated. Correlations that make electrons heavier are left out."], "caution": "The crystal's structure or ground state is in some doubt; see the notes after the results.", "values": {"plasma_frequency_eV": 3.55, "rms_fermi_velocity_1e5_m_per_s": 4.22, "resistivity_times_mean_free_path_1e-16_ohm_m2": 18.1, "lowest_plasma_frequency_eV": 3.13, "highest_plasma_frequency_eV": 4.26, "resistivity_times_mean_free_path_along_best_axis_1e-16_ohm_m2": 12.4, "resistivity_times_mean_free_path_along_worst_axis_1e-16_ohm_m2": 23.6}, "structure": {"cell": {"a": 4.542, "c": 3.61}, "sites": [["Ta", "1a", 0, 0, 0], ["Nb", "2e", 0, 0.5, 0.5], ["In", "1c", 0.5, 0.5, 0]], "relaxed_in": "r²SCAN", "starting_structure": "a calculated one from the Alexandria database"}, "ground_state": {"method": "r²SCAN", "program": "dft", "energy_above_hull_meV_per_atom": 38, "magnetic_order": "none"}, "notes_on_the_results": {"notes": ["The plasma frequency is 3.13 eV in the ab plane and 4.26 along c, with a root mean square of 3.55. On their own k-mesh, these sums have 0.50 states per eV and atom at the Fermi level.", "The resistivity times λ is 23.6 × 10⁻¹⁶ Ω m² in the ab plane and 12.4 along c, with a harmonic mean of 18.1.", "The remaining notes are on the crystal's structure and ground state.", "Another structure of this formula, one from Alexandria in space group P4/mmm too but with its atoms arranged differently, lies 33 meV per atom below the crystal."]}, "run_times": {"this_property": ["r²SCAN single point with band energies, 3 runs (4 atoms, 588 k-points): from 7 s (bands at 105 k-points) to 12 s (bands at 320 k-points) on 4 vCPUs (Intel Xeon), summing to 30 s.", "BoltzTraP2, band interpolation and Boltzmann transport, 2 runs (4 atoms): 7 s (5 bands, 105 irreducible k-points) and 8 s (6 bands, 252 irreducible k-points) on 4 vCPUs (AMD EPYC).", "Together these used 3.0 vCPU-minutes."]}}